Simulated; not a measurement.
{"property": "capture of carriers at a defect's level", "host": "wurtzite AlN", "formula": "AlN", "space_group": "P6_3mc", "defect": "Hf on a site of Al next to an interstitial N", "symbol": "Hf_Al–N_i", "level": "(0/-1)", "method": "Every value is calculated by DFT, and not measured, in our plane-wave PAW DFT code. Each is under its method's name: the screened hybrid HSE06; DD-r²SCAN, which is r²SCAN with a share of 1/ε∞ = 0.236 of unscreened exact exchange; the middle-range hybrid HISS; or plain r²SCAN, whose gap is too narrow. The cell has 160 sites, on r²SCAN's lattice, with one mean-value k-point and smooth cutoffs centred on 480 eV (HSE06 and HISS) and 510 eV (DD-r²SCAN and r²SCAN). Each charge's start came from a search of many sites, shapes and spins in r²SCAN and HSE06, on an earlier build, or from further HSE06 relaxations that bettered it. HSE06 relaxed those starts. To find two states that a downhill path joins, one charge's structure is then given the other charge and relaxed. Each method relaxed both states at those spins, and followed each along the line through the minima, with closed shells kept unpolarised. Lower electronic states were searched for at both minima's structures, and not at the other points. The points take a looser SCF tolerance than the default, which moved a test's energy by under 0.2 meV. Where the carrier leaves its orbital on the defect, the difference of the two curves is extended as a straight line. Levels have Kumagai and Oba's correction (Phys. Rev. B 89, 195205), and count from that method's own band edges. The ions beyond the cell are added, as a second vibration that a point charge displaces, to the relaxation energies, Huang–Rhys factors, light, barriers and cross-sections. Cross-sections follow Alkauskas, Yan and Van de Walle (Phys. Rev. B 90, 075202), on each method's anharmonic curves. All take HSE06's electron–phonon coupling with the bands within 26 meV of the edge, uncorrected for the cell's charge, and a point charge's Sommerfeld factor at HSE06's harmonic mean mass. That analysis is by our own code. There is no spin–orbit coupling, dispersion term, vibrational entropy or narrowing of the gap by vibrations.", "lab_check": {"result": "This kind missed most of the marks that were set before it was compared with measurements. Only its levels passed. The figures are HSE06's, mostly for Si, Ge and GaN, and no gate oxide or silicon nitride was checked.", "levels": "Passed in HSE06 and DD-r²SCAN, and missed in the other two. 55 of 57 were found, and missed by 0.13 eV on average (10% of the gap), and by up to 0.67. DD-r²SCAN's missed by 0.13, HISS's by 0.18 and r²SCAN's by 0.28. Differences within a host missed by 0.14 eV, which is 90% of their mean size, though those over 0.2 eV had the right sign in 93% of pairs. The only three in oxides (Ga₂O₃ and ZnO) were all about 0.4 eV too shallow (34 to 71% of their depth). HSE06's gaps of GaN and AlN are 8% too narrow, and the other hybrids' 5 to 16% too wide. Oxides' gaps may be further off.", "relaxation_energies": "Missed. 20 were too large by 0.17 eV on average (53% of the measured mean), as an offset and not a factor, and the other hybrids' were larger still. In GaN about 0.07 eV of that comes from how the measured ones are defined. Changes within a host were good to 28%, and those over 0.1 eV had the right sign in 96% of pairs. Ten phonon energies were 37% too low, largely as they leave out the ions beyond the cell.", "light": "Missed. All 16 energies were too low, by 0.45 eV on average (17%; DD-r²SCAN's missed by 12% and HISS's by 11%) and by up to 1.3 in ZnO, though changes over 0.2 eV within a host all had the right sign. Ten widths in GaN were within 11% on average, but their order was unreliable.", "cross_sections": "Missed badly. 30 of 44 got a value. The 16 that release under three times their relaxation energy were off by a median factor of 10, and by up to 10⁵. The other 14 were off by a median factor of about 6,000, and by up to 10¹⁰ or more, nearly all too low, as were all 7 at attractive centres.", "barriers": "Missed. The cross-sections' own had a value for only 11, which missed by 0.02 eV on average, or as much as their size. Of the 16 classical barriers on the curves, 8 were under 0.1 eV, and the rest were 0.12 to 2.3 eV. So a high barrier or a small cross-section here doesn't show that the real capture is slow."}, "known_error": "A random sample, of 69 levels of 25 defects, was repeated in HSE06 in a cell about twice as large, at one k-point. In gaps over 2 eV the levels moved by 0.3% of the gap on average, the relaxation energies by 1.5% of their mean and the barriers by 5% of theirs. In narrower gaps those were 1.3%, 7% and 27%, the last mostly in a few cases. Cross-sections typically moved under twofold, but at worst by over 10⁵ (in Ge). By the later, fuller set of those repeats, about one in nine distances between the minima, and one in seven Huang–Rhys factors, moved by 10% or more. Searching 26 crossings in all coordinates changed their barriers by about 20% of their mean, and lowered 5 by over 0.1 eV. In a small cell, VASP's HSE06 repeated 172 sums of the two relaxation energies to 0.3% of their mean in the wider gaps, and to 0.5% in the narrower. In one more it ended in another electronic state, and was 55% higher. A barrier that rests on an extended curve is rough. Searching 61 defects again, with three times the random moves, found a lower state at 7 of their 183 stable charges (4%).", "definitions": "Q is the mass-weighted distance along the straight line from the higher charge's minimum (x = 0) to the lower's (x = 1). A charge's relaxation energy is its energy at the other's structure above its own minimum. Its phonon energy is from the cell's curvature along Q about that minimum, and its Huang–Rhys factor counts the phonons in its relaxation. A barrier on the curves is the least classical energy at which the two states meet, with the carrier at its band's edge. Tunnelling or a crossing off the line can make a real activation energy far lower, and a repulsive centre's field adds to it. Marcus's is (released − λ)²/4λ, for the mean relaxation energy λ, where the two are within twofold. A capture is inverted if it releases more than the final charge's relaxation energy. Light's energies are vertical ones, between the level and that band's edge. They're given where they lie in the gap and both charges keep the carrier on the defect, and don't show that it glows. A width is at half height, for a Gaussian. It takes one vibration along the line for all those in the cell, and so is narrower than they would give wherever soft and stiff ones both take part. A cross-section is for direct capture by many phonons alone, into one final structure, and is the coefficient over √(3kT/m), with the density-of-states mass. It leaves out capture through excited or hydrogen-like states, other vibrations, Auger capture and light, so a real one can be far larger. The carrier is taken to be in its band, though many oxides trap holes by themselves. A host's atom between the sites, with an empty site beside it, has sometimes just swung aside by about 1 Å, with its bonds whole. A small v is a vacancy.", "notes_with_values_in_HSE06_unless_they_name_another_method": ["Some of these results are doubtful; see the notes after them."], "band_gap_eV": {"HSE06": 5.59, "DD-r²SCAN": 6.65, "HISS": 6.62, "r²SCAN": 4.91}, "level_above_valence_band_eV": {"HSE06": 5.45, "DD-r²SCAN": 5.94, "HISS": 5.99, "r²SCAN": 4.85}, "distance_between_the_minima_u½Å": {"HSE06": 2.21, "DD-r²SCAN": 2.27, "HISS": 2.24, "r²SCAN": 2.24}, "longest_move_of_an_atom_Å": {"HSE06": 0.13, "DD-r²SCAN": 0.14, "HISS": 0.13, "r²SCAN": 0.14}, "part_of_each_relaxation_energy_from_ions_beyond_the_cell_eV": 0.2, "states": [{"charge": 0, "net_spin_μB": 0, "structure_in_HSE06": "One Hf lies on a 4-fold site of Al, with 6 N at 2.03 to 2.86 Å. One N lies 0.78 Å from a 4-fold site of N, with 1 N at 1.47 Å, 2 Al at 1.78 to 1.91 Å and 1 Hf at 2.06 Å. Those two atoms are 2.06 Å apart. Of the host's other atoms, these have drawn apart: Al–N from 1.89 to 2.91 Å.", "relaxation_energy_eV": {"HSE06": 1.17, "DD-r²SCAN": 1.25, "HISS": 1.26, "r²SCAN": 1.18}, "phonon_energy_meV": {"HSE06": 41, "DD-r²SCAN": 42, "HISS": 42, "r²SCAN": 41}, "Huang_Rhys_factor": {"HSE06": 25.0, "DD-r²SCAN": 27.0, "HISS": 27.0, "r²SCAN": 26.0}}, {"charge": -1, "net_spin_μB": 1, "structure_in_HSE06": "One Hf lies on a 4-fold site of Al, with 6 N at 2.07 to 2.92 Å. One N lies 0.78 Å from a 4-fold site of N, with 1 N at 1.47 Å, 2 Al at 1.77 to 1.89 Å and 1 Hf at 2.08 Å. Those two atoms are 2.08 Å apart. Of the host's other atoms, these have drawn apart: Al–N from 1.89 to 2.90 Å.", "relaxation_is_a_rough_one_from_an_extended_curve_in": "r²SCAN", "relaxation_energy_eV": {"HSE06": 0.92, "DD-r²SCAN": 1.07, "HISS": 1.07, "r²SCAN": 0.97}, "phonon_energy_meV": {"HSE06": 40, "DD-r²SCAN": 41, "HISS": 41, "r²SCAN": 39}, "Huang_Rhys_factor": {"HSE06": 20.0, "DD-r²SCAN": 23.0, "HISS": 23.0, "r²SCAN": 21.0}}], "electron_capture": {"reaction": "Hf_Al–N_i(0) + e⁻ → Hf_Al–N_i(-1)", "centre": "neutral", "energy_released_eV": {"HSE06": 0.15, "DD-r²SCAN": 0.71, "HISS": 0.63, "r²SCAN": 0.06}, "barrier_on_the_curves_eV": {"DD-r²SCAN": 0.04, "HISS": 0.06}, "Marcus's_barrier_eV": {"HSE06": 0.19, "DD-r²SCAN": 0.04, "HISS": 0.06, "r²SCAN": 0.24}, "absorbed_light_that_frees_the_carrier_eV": {"HSE06": 1.32, "DD-r²SCAN": 1.96, "HISS": 1.9, "r²SCAN": 1.23}, "direct_multiphonon_cross_section_at_300_K_cm²": {"HSE06": 3.7e-17, "DD-r²SCAN": 2.2e-14, "HISS": 1.1e-14, "r²SCAN": 5.9e-18}, "its_range_among_the_hybrids_in_decades": 2.8, "in_HSE06": {"coupling_eV_per_u½Å": 0.12, "coupling_taken_at": "Hf_Al–N_i(-1)", "Sommerfeld_factor_at_300_K": 1.0, "coefficient_at_300_K_cm³_per_s": 7.9e-10, "cross_section_cm²": {"150 K": 1.5e-18, "450 K": 1.8e-16}, "its_activation_energy_near_300_K_eV": 0.11}}, "hole_capture": {"reaction": "Hf_Al–N_i(-1) + h⁺ → Hf_Al–N_i(0)", "centre": "attractive", "energy_released_eV": {"HSE06": 5.45, "DD-r²SCAN": 5.94, "HISS": 5.99, "r²SCAN": 4.85}, "barrier_on_the_curves_eV": {"HSE06": "over 2.5", "DD-r²SCAN": "over 2.5", "HISS": "over 2.5", "r²SCAN": "over 2.5"}, "Marcus's_barrier_eV": {"HSE06": "over 2.5", "DD-r²SCAN": "over 2.5", "HISS": "over 2.5", "r²SCAN": "over 2.5"}, "emitted_light_eV": {"HSE06": 4.27, "DD-r²SCAN": 4.69, "HISS": 4.72, "r²SCAN": 3.67}, "its_width_at_0_K_eV": {"HSE06": 0.59, "DD-r²SCAN": 0.61, "HISS": 0.61, "r²SCAN": 0.59}, "doubts_on_the_cross_section": "In HSE06 the capture releases over three times its relaxation energy, where one vibration gives far too little, and other routes usually take over. An attractive centre often captures much faster through its hydrogen-like states.", "direct_multiphonon_cross_section_at_300_K_cm²": {"HSE06": "under 1e-24", "DD-r²SCAN": "under 1e-24", "HISS": "under 1e-24", "r²SCAN": "under 1e-24"}, "in_HSE06": {"coupling_eV_per_u½Å": 0.0065, "coupling_taken_at": "Hf_Al–N_i(-1)", "Sommerfeld_factor_at_300_K": 16.0}}, "agreement_between_methods": {"the_level_lies": {"in the gap's upper half": "HSE06, DD-r²SCAN, HISS and r²SCAN"}, "the_lower_barrier_on_the_curves_is": {"the electron's": "HSE06, DD-r²SCAN, HISS and r²SCAN"}, "the_electron's_capture_is": {"not inverted": "HSE06, DD-r²SCAN, HISS and r²SCAN"}, "the_hole's_capture_is": {"inverted": "HSE06, DD-r²SCAN, HISS and r²SCAN"}, "range_of_λ_among_the_hybrids_as_percent_of_its_mean": 11}, "atoms_in_HSE06": {"orbital_that_takes_the_carrier": "By Löwdin's projections at x = 0.5 and one k-point, which can make like atoms differ, it has 35% on Hf1 (mostly d), 11% on Al4 (mostly p), 11% on Al5 (mostly p) and 6% on N3 (mostly p), and 4% on the half of the atoms that is furthest from the defect.", "bonds_and_near_distances_that_change_most_Å_from_0_to_-1": ["N3–Hf1 2.030 → 2.135", "Al4–N8 1.866 → 1.941", "N9–Al5 1.870 → 1.944", "N6–Hf1 2.859 → 2.916", "N7–Al6 1.895 → 1.857", "Al3–N4 1.883 → 1.847"], "columns": "atom | place at x = 0, in Å from the defect's middle | move to x = 1, in Å | moments at x = 0 and 1, in μB | Bader charges likewise", "nearest_atoms": ["N1 | -0.10 -0.37 0.96 | 0.02 -0.01 0.03 | 0.00 0.01 | -1.50 -1.52", "Hf1 | 0.10 0.37 -0.96 | -0.10 0.06 0.03 | 0.00 0.30 | 2.38 2.03", "N2 | 0.64 0.91 0.96 | 0.02 -0.01 0.03 | 0.00 0.01 | -1.49 -1.52", "Al1 | -1.67 -0.69 1.71 | 0.00 0.01 -0.01 | 0.00 0.02 | 2.48 2.48", "Al2 | 1.68 -0.55 1.62 | 0.01 -0.01 -0.01 | 0.00 0.00 | 2.51 2.51", "N3 | 1.79 -0.61 -1.49 | -0.01 0.01 0.01 | 0.00 0.03 | -2.28 -2.35", "N4 | -1.66 -0.61 -1.50 | 0.00 -0.08 -0.05 | 0.00 0.04 | -2.32 -2.39", "N5 | 0.06 2.38 -1.50 | 0.06 0.04 -0.05 | 0.00 0.04 | -2.32 -2.39", "N6 | 0.07 0.38 -3.81 | 0.00 0.00 -0.02 | 0.00 0.00 | -2.47 -2.48", "Al3 | -1.53 -2.36 -0.82 | 0.01 -0.02 -0.01 | 0.00 0.01 | 2.48 2.48", "Al4 | -3.10 0.37 -0.84 | 0.12 0.05 0.03 | 0.00 0.12 | 2.48 2.44", "Al5 | -1.51 3.15 -0.84 | 0.01 -0.13 0.03 | 0.00 0.12 | 2.48 2.44", "N7 | -3.03 2.18 -1.42 | -0.06 0.03 -0.05 | 0.00 0.06 | -2.48 -2.53", "N8 | -4.62 -0.52 -1.43 | 0.05 0.02 0.02 | 0.00 0.00 | -2.48 -2.48", "N9 | -1.50 4.92 -1.44 | 0.00 -0.05 0.02 | 0.00 0.00 | -2.48 -2.48", "Al6 | -4.59 3.08 -0.84 | -0.01 0.01 -0.01 | 0.00 0.01 | 2.48 2.48"]}, "curves_in_HSE06": {"columns": "x | Q in u½Å | the cell's energy in eV above its own minimum, of Hf_Al–N_i(0) | of Hf_Al–N_i(-1). Brackets mark a point that the curve leaves out, as one charge's electrons are changing their state there or before it, and a dash one that wasn't obtained.", "points": ["-1.60 | -3.55 | 2.604 | –", "-1.18 | -2.61 | 1.403 | –", "-0.78 | -1.72 | 0.603 | –", "-0.38 | -0.84 | 0.142 | (1.028)", "0.00 | 0.00 | 0.000 | (0.720)", "0.25 | 0.55 | 0.061 | 0.451", "0.50 | 1.11 | 0.245 | 0.213", "0.75 | 1.66 | 0.548 | 0.055", "1.00 | 2.21 | 0.972 | 0.000", "1.40 | 3.10 | 1.897 | 0.153", "1.79 | 3.96 | 3.080 | 0.612", "2.18 | 4.82 | 4.558 | 1.410", "2.59 | 5.72 | 6.381 | 2.609"]}, "host_crystal": {"primitive_cell_Å": ["3.1071 0.0000 0.0000", "-1.5536 2.6908 0.0000", "0.0000 0.0000 4.9789"], "supercell_matrix": [[-4, 0, 0], [1, -2, 2], [2, 5, 0]], "nearest_image_Å": 12.4, "means_over_directions_in_r²SCAN": {"optical_permittivity": 4.24, "static_permittivity": 8.23, "mean_longitudinal_optical_phonon_meV": 113}, "masses_of_one_band_and_valley_in_HSE06": {"electron": {"density_of_states": 0.3, "harmonic_mean": 0.3}, "hole": {"density_of_states": 1.6, "harmonic_mean": 0.64}}}, "notes_on_the_results": {"notes_with_values_in_HSE06_unless_they_name_another_method": ["This Hf_Al–N_i(-1) lies 0.14 eV above the lowest that was found at that charge, and so is metastable. The level between the two charges' lowest states is at 5.30 eV from the valence band's edge.", "Hf_Al–N_i(-1) is never the lowest charge (a negative U), by at least 0.96 eV: 0 and -2 are equal at 4.34 eV from the valence band's edge.", "In HSE06 the carrier changes its orbital on the defect between the minima. The curves keep to one orbital, so barriers beyond that change are less sure."]}, "run_times": ["HSE06 relaxation and search for lower electronic states in our DFT code, 4 runs (161 atoms): 23 to 25 s each on one H100.", "HSE06 in our DFT code: both charges' relaxations, the points of both curves, and the searches for lower electronic states (161 atoms): 141 s on one H100.", "HSE06 relaxation of the perfect supercell, and band edges in the primitive cell, in our DFT code (160 atoms): 16 s on one H200.", "HSE06 electron–phonon couplings with the band edges in our DFT code (161 atoms): 89 s on one H100.", "DD-r²SCAN in our DFT code: both charges' relaxations, the points of both curves, and the searches for lower electronic states (161 atoms): 150 s on one H100.", "DD-r²SCAN relaxation of the perfect supercell, and band edges in the primitive cell, in our DFT code (160 atoms): 17 s on one H200.", "HISS in our DFT code: both charges' relaxations, the points of both curves, and the searches for lower electronic states (161 atoms): 159 s on one H100.", "HISS relaxation of the perfect supercell, and band edges in the primitive cell, in our DFT code (160 atoms): 34 s on one H200.", "r²SCAN in our DFT code: both charges' relaxations, the points of both curves, and the searches for lower electronic states (161 atoms): 530 s on 32 vCPUs (AMD EPYC 9755).", "r²SCAN relaxation of the perfect supercell, and band edges in the primitive cell, in our DFT code (160 atoms): 12 s on one H200."]}